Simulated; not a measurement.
{"formula": "YBi3Cr4O12", "space_group": "Pm", "property": "orbital make-up of the electronic states", "method": {"name": "r²SCAN+U (U = 1 eV on Cr), with Löwdin's projections of the states", "program": "our DFT code", "known_error": "In our tests on eleven compounds of Cr to Ni, VASP's U, which acts on other orbitals than our DFT code's, gave the d states 1 to 9 points more of the valence edge, in one made the lowest empty state another band's, and moved the d states' centre up by up to 0.4 eV and the anion's p down by up to 0.6 in the five where those were compared, while another choice of orbitals often changes a share by 10 to 60% of itself."}, "notes": ["Our DFT code projects the states on free atoms' orbitals, made orthogonal by Löwdin's method, and our own script averages over energy, so counts and shares are approximate.", "A shell's centre is the mean energy of the middle 80% of its filled states, over all its element's atoms, and its marks are the means around their 10% and 90% points. Its count includes its share of the bonds, so a formally empty shell has one too.", "What a shell has below the lowest energy that is counted, as in the 2s bands of N, O and F, is left out, so its count can be short.", "Energies are from the valence-band top, and states are counted down to −12 eV, or −17 for Bi 6s. A shell may have gaps between its marks, so its centre is a mean and needn't be a level. Weight in a distant band can pull a mark far out, and the centre too.", "The U lowers the filled states of the shell that it acts on and raises the empty ones, so these figures depend on its size.", "The shares of the highest filled and the lowest empty state are means over any states that are degenerate with them. Those within 0.3 eV can differ, since a flatter band nearby can outweigh that state.", "The rest of the states lies in shells that aren't named, such as most elements' outer s, or in no orbital, as between the atoms. Most metals' empty p shells aren't projected on, so their neighbours' counts and shares take in part of that weight.", "The d shell of Y is wide enough to take in part of the neighbours' states, so its weight in the filled states can be too high.", "These states are calculated without spin–orbit coupling, which would split Bi 6p.", "The remaining notes are on the crystal's structure and ground state.", "In our tests on oxides, the gap in r²SCAN with a U missed measured ones by 0.5 eV on average, and was about as often too wide as too narrow.", "With spin–orbit coupling a gap in r²SCAN+U is usually too narrow, so it needn't be nearer the real one than the gap without.", "r²SCAN+U can choose the wrong magnetic order, or give one to a crystal that really has none."], "structure": {"cell": {"a": 5.367, "b": 7.697, "c": 5.566, "beta": 90.03}, "sites": [["Y", "1a", -0.0003, 0, 0.0013], ["Bi", "1a", 0.4752, 0, 0.5101], ["Bi", "1b", 0.4964, 0.5, 0.6098], ["Bi", "1b", 0.9783, 0.5, 0.1077], ["Cr", "2c", 0.4846, 0.2467, 0.063], ["Cr", "2c", 0.9847, 0.2476, 0.5616], ["O", "1a", 0.5868, 0, 0.0862], ["O", "1a", 0.8948, 0, 0.5967], ["O", "1b", 0.076, 0.5, 0.538], ["O", "1b", 0.3952, 0.5, 0.0406], ["O", "2c", 0.1788, 0.1987, 0.2603], ["O", "2c", 0.2771, 0.1983, 0.7732], ["O", "2c", 0.6796, 0.292, 0.3636], ["O", "2c", 0.7885, 0.2893, 0.8621]], "relaxed_in": "r²SCAN+U (U = 1 eV on Cr)", "starting_structure": "a guess, made by putting other elements into another crystal's structure, and relaxing or resizing it with learned potentials"}, "values": {"filled_shells": {"Y 4d": {"electrons_per_atom": 1.1, "centre_eV": -3.86, "lower_mark_eV": -5.9, "upper_mark_eV": -1.6}, "Bi 6s": {"electrons_per_atom": 1.8, "centre_eV": -8.74, "lower_mark_eV": -10.6, "upper_mark_eV": -1.3}, "Bi 6p": {"electrons_per_atom": 1.3, "centre_eV": -4.64, "lower_mark_eV": -6.1, "upper_mark_eV": -1.8}, "Cr 3d": {"electrons_per_atom": 4.1, "centre_eV": -2.54, "lower_mark_eV": -5.4, "upper_mark_eV": -0.5}, "O 2p": {"electrons_per_atom": 5.0, "centre_eV": -3.53, "lower_mark_eV": -5.7, "upper_mark_eV": -1.3}}, "shares_within_0.3_eV_of_the_valence_band_top_percent": {"O 2p": 53, "Cr 3d": 36, "Bi 6s": 7, "Bi 6p": 1, "Y 4d": 1, "the rest": 2}, "shares_within_0.3_eV_of_the_conduction_band_bottom_percent": {"Cr 3d": 76, "O 2p": 8, "Bi 6p": 5, "Y 4d": 1, "the rest": 11}, "shares_of_the_highest_filled_state_percent": {"O 2p": 56, "Cr 3d": 33, "Bi 6s": 7, "Bi 6p": 1, "Y 4d": 1, "the rest": 2}, "shares_of_the_lowest_empty_state_percent": {"Cr 3d": 77, "Bi 6p": 6, "O 2p": 4, "the rest": 11}}, "ground_state": {"method": "r²SCAN+U", "program": "our DFT code", "energy_above_hull_meV_per_atom": 19, "magnetic_order": "antiferromagnetic"}, "run_times": {"this_property": ["Our DFT code, r²SCAN+U single point with density of states (20 atoms, 100 k-points, 880-point k-mesh for the density of states, spin-polarised): 8.6 min on 16 vCPUs (AMD EPYC)."]}}